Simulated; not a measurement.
{"formula": "YP5O14", "space_group": "Pnma", "property": "orbital make-up of the electronic states", "method": {"name": "r²SCAN, with Löwdin's projections of the states", "program": "our DFT code", "known_error": "In our tests on 61 crystals, our DFT code and VASP agreed within 0.05 eV on a centre and 1 point on a share nine times in ten, but another choice of orbitals often changes a share by 10 to 60% of itself, and typically moves a centre by 0.1 eV, or by 0.3 for an early metal's d and 0.7 for a metal's p."}, "notes": ["Our DFT code projects the states on free atoms' orbitals, made orthogonal by Löwdin's method, and our own script averages over energy, so counts and shares are approximate.", "A shell's centre is the mean energy of the middle 80% of its filled states, over all its element's atoms, and its marks are the means around their 10% and 90% points. Its count includes its share of the bonds, so a formally empty shell has one too.", "Energies are from the valence-band top, and states are counted down to −12 eV. A shell may have gaps between its marks, so its centre is a mean and needn't be a level. Weight in a distant band can pull a mark far out, and the centre too.", "The shares of the highest filled and the lowest empty state are means over any states that are degenerate with them. Those within 0.3 eV can differ, since a flatter band nearby can outweigh that state.", "The d shell of Y is wide enough to take in part of the neighbours' states, so its weight in the filled states can be too high.", "The remaining notes are on the crystal's structure and ground state.", "The gap in r²SCAN is typically 20 to 30% too narrow, by our tests."], "caution": "Some of these results are doubtful; see the notes after them.", "values": {"filled_shells": {"Y 4d": {"electrons_per_atom": 1.1, "centre_eV": -3.61, "lower_mark_eV": -5.7, "upper_mark_eV": -1.2}, "P 3p": {"electrons_per_atom": 1.1, "centre_eV": -5.89, "lower_mark_eV": -10.2, "upper_mark_eV": -1.7}, "O 2p": {"electrons_per_atom": 5.0, "centre_eV": -2.97, "lower_mark_eV": -7.5, "upper_mark_eV": -0.4}}, "shares_within_0.3_eV_of_the_valence_band_top_percent": {"O 2p": 96, "P 3p": 1, "the rest": 2}, "shares_within_0.3_eV_of_the_conduction_band_bottom_percent": {"O 2p": 7, "Y 4d": 5, "P 3p": 2, "the rest": 86}, "shares_of_the_highest_filled_state_percent": {"O 2p": 97, "P 3p": 1, "the rest": 2}, "shares_of_the_lowest_empty_state_percent": {"O 2p": 6, "Y 4d": 2, "P 3p": 1, "the rest": 91}}, "structure": {"cell": {"a": 8.724, "b": 12.747, "c": 8.983}, "sites": [["Y", "4c", 0.0192, 0.25, 0.0573], ["P", "4c", 0.4285, 0.25, 0.0068], ["P", "8d", 0.009, 0.5824, 0.2978], ["P", "8d", 0.2431, 0.5679, 0.7731], ["O", "4c", 0.2721, 0.25, 0.9422], ["O", "4c", 0.4607, 0.25, 0.1676], ["O", "8d", 0.0069, 0.6358, 0.1537], ["O", "8d", 0.0257, 0.1533, 0.5643], ["O", "8d", 0.1124, 0.5063, 0.6803], ["O", "8d", 0.1568, 0.1171, 0.1602], ["O", "8d", 0.1652, 0.5301, 0.3441], ["O", "8d", 0.1738, 0.6276, 0.8965]], "relaxed_in": "r²SCAN", "starting_structure": "a measured one from the Crystallography Open Database"}, "ground_state": {"method": "r²SCAN", "program": "our DFT code", "energy_above_hull_meV_per_atom": 0, "magnetic_order": "none"}, "notes_on_the_results": {"notes": ["What a shell has below the lowest energy that is counted, as in the 2s bands of N, O and F, is left out, so its count can be short. That limit may run through a band here, so the marks and centres of P 3p may depend on it.", "The rest of the states lies in shells that aren't named, such as most elements' outer s, or in no orbital, as between the atoms. At the conduction-band bottom it is so large that the named shells are a poor description. Most metals' empty p shells aren't projected on, so their neighbours' counts and shares take in part of that weight."]}, "run_times": {"this_property": ["Our DFT code, r²SCAN single point with density of states (80 atoms, 3×3×3 k-mesh, 245-point k-mesh for the density of states): 3.2 min on 16 vCPUs (Intel Xeon)."]}}